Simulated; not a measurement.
{"formula": "ThBi2", "space_group": "P4/nmm", "property": "electric field gradients and quadrupole couplings", "method": {"name": "r²SCAN+rVV10", "program": "dft", "known_error": "In our tests on 74 crystals, 83 quadrupole couplings of various elements lay typically 10% from the measured ones, and within 25% four times in five, though small ones can be far off."}, "notes": ["The gradients are for atoms at rest. Vzz is the tensor's principal value of largest size. A coupling is the size of eQVzz/h, for the isotope's tabulated quadrupole moment Q (Stone, IAEA, INDC(NDS)-0833, 2021, and for Bi arXiv:2503.19488). A site's number counts its element's sites in the structure's order. The gradients are calculated with harder PAW data than usual, which can change the gradients at elements other than Bi by about a tenth.", "Spin–orbit coupling is left out, which can move the gradients at and beside Th and Bi. In our tests it moved some heavy elements' by next to nothing, and Bi's in Bi₂Se₃ by over half."], "caution": "Some of these results are doubtful; see the notes after them.", "structure": {"origin_choice": 2, "cell": {"a": 4.519, "c": 9.321}, "sites": [["Th", "2c", 0.25, 0.25, 0.2797], ["Bi", "2a", 0.75, 0.25, 0], ["Bi", "2c", 0.25, 0.25, 0.637]], "relaxed_in": "r²SCAN+rVV10", "starting_structure": "a measured one from the Crystallography Open Database"}, "values": {"sites": {"Th": {"Vzz_1e21_V_per_m2": 6.04, "asymmetry": 0.0, "isotope": "229Th", "quadrupole_coupling_size_MHz": 455, "highest_NQR_line_MHz": 136}, "Bi1": {"Vzz_1e21_V_per_m2": -68.9, "asymmetry": 0.0, "Vzz_axis": "along c", "isotope": "209Bi", "quadrupole_coupling_size_MHz": 703, "highest_NQR_line_MHz": 117}, "Bi2": {"Vzz_1e21_V_per_m2": 24.0, "asymmetry": 0.0, "Vzz_axis": "along c (towards a neighbouring Th)", "isotope": "209Bi", "quadrupole_coupling_size_MHz": 245, "highest_NQR_line_MHz": 40.8}}}, "ground_state": {"method": "r²SCAN+rVV10", "program": "dft", "energy_above_hull_meV_per_atom": 0, "magnetic_order": "none"}, "notes_on_the_results": {"notes": ["By Löwdin's projections, Bi1's p orbital along the axis of Vzz holds 1.28 electrons, and the two across it 0.99 each on average; Bi2's p orbital along the axis of Vzz holds 1.17 electrons, and the two across it 1.23 each on average. These counts move charge from anions to cations, so they compare only between sites with like neighbours, and to about 0.03 electron. In our tests such counts followed large changes of a gradient, but not always those of about 10%.", "At Th, a coarser mesh of k-points may change the gradient by up to a quarter, or by 0.04 × 10²¹ V/m² where it is small.", "The remaining notes are on the crystal's structure and ground state.", "Learned potentials relaxed some other structures of this formula and put them higher, and DFT didn't calculate them, so one may still be lower."]}, "run_times": {"this_property": ["r²SCAN+rVV10 single point with electric field gradients (6 atoms, 1,944 k-points, 800 eV cutoff): 38 s on 16 vCPUs (AMD EPYC).", "r²SCAN+rVV10 single point with electric field gradients (6 atoms, 968 k-points, 800 eV cutoff): 66 s on 4 vCPUs (AMD EPYC).", "r²SCAN+rVV10 single point (6 atoms, 486 k-points): 19 s on 4 vCPUs (AMD EPYC).", "Together these used 16 vCPU-minutes."]}}